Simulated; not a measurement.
{"material": "amorphous Ta₅₄Al₂₉Ti₁₇ oxide", "family": "optical oxide films and glasses", "design": {"base": "Ta", "second": "Al", "second_percent": 29, "third": "Ti", "third_percent": 17, "fourth": null, "fourth_percent": 0}, "nominal_atomic_percent": {"Al": 9.28, "O": 68.0, "Ta": 17.28, "Ti": 5.44}, "method": "One cell of this glass, which learned potentials quenched from the melt and DFT then relaxed. One cell's values scatter about the glass's. Springs kept the hot anions from pairing. So fast a quench leaves more disorder than a real glass has, and the composition may really crystallise or unmix. VASP then calculated the cells in r²SCAN+rVV10 at one k-point, without spin. A cell counts as relaxed if no force is over 0.15 eV/Å. A learned potential proposes how the ions follow a strain or a field, and directions in which it slides are pinned. That can leave one cell's modulus a fifth too high. The moduli are Voigt's averages, an upper bound. Neighbours are counted within 1.32 times the cation's usual distance to its three nearest anions, and their means are over the cations. The mean bond length averages each kind of bond's median. The formation energy is from the elements' crystals and molecules, whose runs had their own cutoff and k-meshes, with no correction. The electrons' responses are plain r²SCAN's. The spectrum is of independent electrons on a finer mesh, with the empty bands raised by HSE06's shift. Tauc's line is fitted where α is 30,000 to 200,000 per cm, and no gap is given where it ends well below the cells' lowest transitions. The index is at 633 nm, from ε∞ in a finite field, with that spectrum's dispersion.", "check_against_measurements": {"summary": "Against measurements on dense films and bulk glasses of oxides and oxynitrides, this method's mean error, and its root-mean-square error in a change, were: density 1% low and 5% (45 cases); Young's modulus 18% low and 21% (29 cases); index 1% high and 3% (34 cases); dielectric constant κ 3% low and 37% (76 cases); Tauc gap 13% low and 23% (31 cases, and 1 with no value). Over amorphous materials of all sorts, they were 1% high and 2% for 50 bond lengths, and 1% high and 13% for 53 coordination numbers. No formation energy or thermal conductivity was compared.", "properties": {"density": {"bar": "met", "least_change_taken_as_resolved": "12%"}, "Young's modulus": {"bar": "missed, with an error in a change of 21% (23% among films), against a bar of 11% and 64% for predicting no change", "least_change_taken_as_resolved": "26%"}, "refractive index": {"bar": "missed, with an error in a change of 4.1% among films, against a bar of 3.5% and 19% for predicting no change", "least_change_taken_as_resolved": "7%"}, "dielectric constant κ": {"bar": "missed, with an error in a change of 37% (45% among films), against a bar of 15% and 90% for predicting no change", "least_change_taken_as_resolved": "57%"}, "Tauc gap": {"bar": "missed, with an error in a change of 23%, against a bar of 9% and 39% for predicting no change", "least_change_taken_as_resolved": "26%"}, "mean bond length": {"bar": "missed, with an error in a change of 2.7% among films, against a bar of 2% and 22% for predicting no change", "least_change_taken_as_resolved": "4%"}, "mean coordination number": {"bar": "missed, with an error in a change of 13% (15% among films), against a bar of 10% and 69% for predicting no change", "least_change_taken_as_resolved": "17%"}}}, "atoms_in_the_cell": {"Al": 9, "O": 68, "Ta": 17, "Ti": 6}, "density_g_per_cm3": 6.157, "youngs_modulus_gpa": 114.248, "mean_coordination": 5.406, "mean_bond_length_angstrom": 1.933, "formation_energy_ev_per_atom": -3.109, "bulk_modulus_gpa": 82.252, "shear_modulus_gpa": 45.033, "failures": [], "structure_from_the_learned_potential": {"cubic_cell_side_angstrom": 10.897, "positions_angstrom": {"Al": [[3.471, 8.777, 0.919], [10.832, 1.843, 6.324], [2.485, 10.596, 6.515], [4.796, 8.28, 6.394], [4.819, 2.619, 0.266], [10.437, 9.988, 5.024], [9.717, 6.09, 9.052], [7.143, 6.486, 8.062], [1.798, 7.629, 6.285]], "O": [[0.846, 0.351, 5.744], [5.166, 1.373, 3.563], [3.409, 3.735, 7.91], [5.417, 9.646, 5.499], [5.157, 6.637, 2.285], [4.62, 1.755, 9.531], [0.586, 10.369, 0.161], [0.95, 9.876, 3.491], [10.278, 1.128, 7.877], [3.06, 8.835, 6.614], [1.961, 1.634, 9.637], [6.041, 3.835, 10.623], [7.576, 8.074, 1.67], [1.957, 6.086, 7.04], [3.083, 0.009, 4.726], [9.792, 0.359, 3.731], [6.817, 10.059, 3.138], [2.059, 8.198, 10.655], [9.966, 6.458, 0.02], [4.51, 7.064, 5.128], [2.749, 2.395, 3.669], [7.189, 7.477, 4.846], [8.626, 6.251, 3.297], [3.386, 4.907, 3.567], [1.767, 10.474, 8.367], [3.419, 10.413, 0.137], [8.708, 3.998, 4.977], [5.805, 7.704, 7.751], [2.52, 7.644, 2.142], [8.407, 3.088, 0.061], [8.102, 5.186, 9.003], [8.754, 7.272, 7.825], [9.038, 3.791, 2.498], [4.613, 9.797, 8.709], [3.588, 0.891, 7.287], [3.131, 2.718, 0.806], [10.708, 1.989, 10.577], [0.326, 4.218, 1.289], [4.911, 8.031, 0.084], [7.547, 5.381, 1.178], [1.944, 7.337, 4.527], [6.345, 1.16, 6.749], [0.157, 2.449, 4.425], [9.01, 1.69, 5.858], [0.953, 1.175, 2.108], [6.63, 10.021, 0.047], [9.813, 8.559, 4.064], [6.964, 5.545, 6.587], [4.212, 9.394, 2.555], [6.157, 4.507, 3.98], [6.983, 7.255, 9.876], [1.749, 4.318, 9.859], [10.129, 9.715, 9.214], [10.725, 8.564, 1.547], [1.061, 3.058, 6.808], [7.456, 9.931, 8.348], [9.17, 10.02, 6.396], [0.323, 8.621, 6.34], [6.152, 3.519, 8.031], [0.156, 6.293, 2.785], [4.679, 3.114, 5.584], [7.745, 1.826, 2.764], [5.284, 3.482, 1.954], [7.991, 1.822, 8.753], [0.056, 7.466, 8.856], [10.648, 4.848, 8.315], [9.041, 10.838, 1.222], [6.247, 1.576, 0.834]], "Ta": [[4.706, 2.539, 7.369], [4.486, 3.219, 3.706], [1.388, 3.033, 0.217], [0.297, 0.588, 9.412], [4.83, 10.455, 3.952], [7.243, 0.103, 1.562], [0.284, 8.428, 10.535], [7.28, 3.375, 1.455], [3.413, 0.28, 9.361], [3.671, 6.704, 3.533], [1.542, 4.48, 7.896], [7.466, 5.436, 4.84], [6.413, 6.941, 0.877], [9.198, 2.376, 4.019], [9.827, 5.443, 1.716], [7.979, 0.665, 7.33], [6.154, 9.017, 9.375]], "Ti": [[8.16, 8.07, 3.529], [0.877, 7.961, 3.091], [7.403, 3.525, 9.35], [9.839, 8.718, 7.627], [10.736, 10.593, 2.006], [1.558, 1.11, 3.871]]}}, "structure_relaxed_by_dft": {"cubic_cell_side_angstrom": 10.818, "positions_angstrom": {"Al": [[3.434, 8.69, 0.898], [10.757, 1.86, 6.262], [2.456, 10.533, 6.469], [4.737, 8.222, 6.378], [4.767, 2.63, 0.267], [10.366, 9.923, 4.975], [9.646, 6.038, 8.949], [7.05, 6.363, 7.985], [1.739, 7.592, 6.239]], "O": [[0.829, 0.348, 5.692], [5.14, 1.341, 3.539], [3.44, 3.786, 7.902], [5.4, 9.597, 5.526], [5.123, 6.537, 2.262], [4.595, 1.756, 9.466], [0.601, 10.29, 0.116], [0.97, 9.845, 3.413], [10.151, 1.1, 7.767], [3.013, 8.775, 6.575], [1.924, 1.635, 9.559], [6.002, 3.863, 10.592], [7.503, 8.027, 1.634], [1.937, 6.052, 6.974], [3.058, 10.803, 4.693], [9.776, 0.4, 3.69], [6.801, 9.949, 3.15], [2.069, 8.112, 10.512], [9.912, 6.444, 10.8], [4.506, 7.047, 5.073], [2.728, 2.359, 3.673], [7.183, 7.42, 4.871], [8.548, 6.253, 3.255], [3.389, 4.883, 3.597], [1.737, 10.405, 8.29], [3.391, 10.342, 0.168], [8.864, 4.089, 5.035], [5.717, 7.591, 7.712], [2.466, 7.579, 2.087], [8.322, 3.041, 0.183], [8.057, 5.119, 8.951], [8.651, 7.169, 7.71], [8.964, 3.784, 2.549], [4.563, 9.719, 8.615], [3.553, 0.92, 7.231], [3.093, 2.652, 0.819], [10.578, 1.995, 10.464], [0.284, 4.187, 1.28], [4.883, 7.978, 0.062], [7.567, 5.352, 1.174], [1.916, 7.317, 4.486], [6.281, 1.169, 6.721], [0.189, 2.461, 4.422], [8.888, 1.728, 5.81], [0.948, 1.221, 2.035], [6.578, 9.978, 0.02], [9.763, 8.524, 3.978], [6.849, 5.432, 6.505], [4.202, 9.229, 2.578], [6.37, 4.266, 3.8], [6.949, 7.177, 9.788], [1.738, 4.315, 9.826], [10.004, 9.632, 9.137], [10.648, 8.516, 1.499], [1.125, 2.985, 6.804], [7.434, 9.791, 8.25], [9.058, 9.958, 6.28], [0.272, 8.588, 6.263], [6.155, 3.477, 8.043], [0.134, 6.243, 2.78], [4.711, 3.185, 5.565], [7.694, 1.783, 2.782], [5.158, 3.5, 1.93], [7.935, 1.726, 8.783], [0.046, 7.413, 8.704], [10.561, 4.764, 8.242], [8.979, 10.775, 1.181], [6.163, 1.582, 0.872]], "Ta": [[4.7, 2.549, 7.344], [4.439, 3.188, 3.702], [1.357, 2.991, 0.237], [0.257, 0.591, 9.316], [4.807, 10.35, 3.952], [7.183, 0.108, 1.558], [0.29, 8.346, 10.403], [7.15, 3.382, 1.569], [3.382, 0.284, 9.3], [3.63, 6.692, 3.498], [1.556, 4.453, 7.857], [7.498, 5.36, 4.796], [6.363, 6.854, 0.856], [9.147, 2.399, 4.002], [9.716, 5.416, 1.684], [7.921, 0.651, 7.285], [6.096, 8.921, 9.301]], "Ti": [[8.054, 8.075, 3.52], [0.82, 7.903, 3.057], [7.407, 3.454, 9.369], [9.679, 8.661, 7.544], [10.667, 10.524, 1.937], [1.513, 1.085, 3.821]]}}, "run_times": ["melt and quench on the learned potential PET-MAD-S 1.6 (with VASP's single points, to correct its pressure), 6 runs (97 to 103 atoms): 5,691 to 6,583 s each on 4 vCPUs (AMD EPYC).", "r²SCAN+rVV10 relaxation in VASP, 6 runs (97 to 103 atoms): 444 to 2,624 s each on 16 vCPUs (AMD EPYC, Intel Xeon).", "r²SCAN response to a field in VASP, 4 runs (97 to 100 atoms): 1,545 to 2,789 s each on 16 vCPUs (AMD EPYC).", "r²SCAN+rVV10 force constants in VASP, 4 runs (97 to 100 atoms): 546 to 872 s each on 16 vCPUs (AMD EPYC, Intel Xeon).", "r²SCAN+rVV10 elastic constants in VASP, 6 runs (97 to 103 atoms): 770 to 1,611 s each on 16 vCPUs (AMD EPYC, Intel Xeon).", "HSE06 levels in VASP, 4 runs (97 to 100 atoms): 164 to 344 s each on 16 vCPUs (AMD EPYC, Intel Xeon).", "r²SCAN optical spectrum in VASP, 4 runs (97 to 100 atoms): 427 to 977 s each on 16 vCPUs (AMD EPYC, Intel Xeon).", "r²SCAN response to a field in VASP (again, by damped steps, as the Born charges had missed their sum rule) (100 atoms): 1,703 s on 16 vCPUs (Intel Xeon)."]}